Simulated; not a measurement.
{"formula": "CaMoB4", "space_group": "P6/mmm", "property": "orbital make-up of the electronic states", "method": {"name": "r²SCAN, with Löwdin's projections of the states", "program": "our DFT code", "known_error": "In our tests on 61 crystals, our DFT code and VASP agreed within 0.05 eV on a centre and 1 point on a share nine times in ten, but another choice of orbitals often changes a share by 10 to 60% of itself, and typically moves a centre by 0.1 eV, or by 0.3 for an early metal's d and 0.7 for a metal's p."}, "notes": ["Our DFT code projects the states on free atoms' orbitals, made orthogonal by Löwdin's method, and our own script averages over energy, so counts and shares are approximate.", "A shell's centre is the mean energy of the middle 80% of its filled states, over all its element's atoms, and its marks are the means around their 10% and 90% points. Its count includes its share of the bonds, so a formally empty shell has one too.", "Energies are from the Fermi level, and states are counted down to −17 eV. A shell may have gaps between its marks, so its centre is a mean and needn't be a level. Weight in a distant band can pull a mark far out, and the centre too.", "Densities of states are of both spins, and are converged to about 5%, except beside narrow peaks and in dips. Those at the Fermi level are averaged over about 0.1 eV, so beside a steep edge they take in its tail.", "The rest of the states lies in shells that aren't named, such as most elements' outer s, or in no orbital, as between the atoms. Most metals' empty p shells aren't projected on, so their neighbours' counts and shares take in part of that weight.", "The empty d shell of Ca is projected on for the shares, and not for the counts.", "The d shell of Ca is wide enough to take in part of the neighbours' states, so its weight at the Fermi level can be too high."], "structure": {"cell": {"a": 3.063, "c": 7.4}, "sites": [["Ca", "1a", 0, 0, 0], ["Mo", "1b", 0, 0, 0.5], ["B", "4h", "1/3", "2/3", 0.278]], "relaxed_in": "r²SCAN", "starting_structure": "a calculated one from the Open Quantum Materials Database"}, "values": {"filled_shells": {"Mo 4d": {"electrons_per_atom": 5.0, "centre_eV": -4.16, "lower_mark_eV": -8.9, "upper_mark_eV": -0.9}, "B 2p": {"electrons_per_atom": 2.6, "centre_eV": -4.85, "lower_mark_eV": -9.6, "upper_mark_eV": -1.9}}, "states_at_the_fermi_level_per_eV_per_atom": 0.19, "mean_states_per_eV_per_atom_in_ranges_from_the_fermi_level": {"−1.5 to 0 eV": 0.22, "−0.3 to 0 eV": 0.18, "0 to 0.3 eV": 0.24, "0 to 1.5 eV": 0.35}, "shares_at_the_fermi_level_percent": {"Mo 4d": 46, "B 2p": 36, "Ca 3d": 13, "the rest": 5}, "states_at_the_fermi_level_per_eV_per_atom_of_its_element": {"Ca 3d": 0.15, "Mo 4d": 0.54, "B 2p": 0.1}}, "ground_state": {"method": "r²SCAN", "program": "our DFT code", "energy_above_hull_meV_per_atom": 75, "magnetic_order": "none"}, "notes_on_the_results": {"notes": ["Within 1.5 eV of the Fermi level the density of states, per eV and atom and averaged over about 0.1 eV, is highest (0.57) at +0.85 eV. Within 1.5 eV of the Fermi level it is lowest (0.073) at −1.40 eV."]}, "run_times": {"this_property": ["Our DFT code, r²SCAN single point with density of states, 2 runs (6 atoms, 845 k-points, 5,625-point k-mesh for the density of states): 14 to 15 s each on 4 vCPUs.", "Of these, the runs added for the analysis of the shells (methods run: r²SCAN) used 60 vCPU-seconds.", "Of these, the runs added for the analysis of the Fermi level (methods run: r²SCAN) used 56 vCPU-seconds.", "A calculation may also rest on runs that weren't added for it."]}}